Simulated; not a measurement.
{"formula": "La4CuIn3", "space_group": "P4/mmm", "property": "magnetic moments under pressure", "method": {"name": "r²SCAN, from cells of slightly less and more volume with the shape and atoms relaxed, at 0 K", "program": "dft", "known_error": "In our tests of r²SCAN on three strongly magnetic metals, the net moment's fall with pressure was within 12% of the measured one in two of them, but three times too small in YFe₂, and in 29 crystals whose d ln m/d ln V was 1 or more, another meta-GGA found no magnetic order in half, and typically differed by a factor of two in the rest."}, "caution": "The crystal's structure or ground state is in some doubt; see the notes after the results.", "structure": {"cell": {"a": 3.73, "c": 16.763}, "sites": [["La", "2g", 0, 0, 0.1044], ["La", "2g", 0, 0, 0.3679], ["Cu", "1c", 0.5, 0.5, 0], ["In", "1d", 0.5, 0.5, 0.5], ["In", "2h", 0.5, 0.5, 0.2351]], "relaxed_in": "r²SCAN", "starting_structure": "a calculated one from the Alexandria database"}, "values": {"log_moment_slope_with_log_volume": 3.92, "hydrostatic_bulk_modulus_GPa": 49.9}, "ground_state": {"method": "r²SCAN", "program": "dft", "energy_above_hull_meV_per_atom": 43, "magnetic_order": "ferromagnetic", "kind_of_order_is_decided_in_this_method": false}, "notes_on_the_results": {"notes": ["With 2% less and more volume (steps of 0.02 in ln V), and the shape and atoms relaxed, in the same magnetic order, the pressure changes by +1.04 and −0.96 GPa, which is a bulk modulus of 49.9 GPa. Each 1% of volume changes a by 0.40% and c by 0.20%.", "The integral of the spin density's size, which is 0.06 μB per atom, changes by −8.66% when squeezed and by +7.02% when stretched, so d ln m/d ln V is 3.92. The net moment changes by +0.082 and −0.064 μB per formula unit.", "The remaining notes are on the crystal's structure and ground state.", "The magnetic order is undecided, since the lowest states are too close to rank with confidence. DFT often gives a metal weak moments that the real one lacks, so this one's may not be real."]}, "run_times": {"this_property": ["r²SCAN relaxation in a fixed cell, 7 runs (8 atoms, 507 k-points, spin-polarised): from 40 s (2 steps) to 60 s (3 steps) on 16 vCPUs (AMD EPYC), summing to 5.6 min."]}}